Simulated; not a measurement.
{"formula": "Ti5Ga4", "space_group": "P6_3/mcm", "property": "surface energy and work function", "of": {"face": "(0 0 0 1)", "termination": "half a plane of Ti2Ga, with Ti3Ga3 at 1.36 Å beneath it as cut"}, "method": {"name": "r²SCAN on a slab", "program": "dft"}, "notes": ["The cut leaves half of one plane on each side, and a face that ends in a whole plane can have very different values.", "The cut breaks 28.2 Ti–Ga (2.58 to 2.82 Å), 26.4 Ti–Ti (2.71 to 3.49 Å) and 1.9 Ga–Ga (2.71 Å) bonds per nm², for the two new faces together.", "The slab is bare and stoichiometric. A learned potential (PET-OMat) chose its cut and starting positions, from which r²SCAN relaxed it.", "The remaining notes are on the crystal's structure and ground state.", "r²SCAN can give a metal moments that are too large, or that the real one lacks, and can choose the wrong order."], "caution": "Some of these results are doubtful; see the notes after them.", "structure": {"cell": {"a": 7.831, "c": 5.423}, "sites": [["Ti", "4d", "1/3", "2/3", 0], ["Ti", "6g", 0.2807, 0, 0.25], ["Ga", "2b", 0, 0, 0], ["Ga", "6g", 0.6196, 0, 0.25]], "relaxed_in": "r²SCAN", "starting_structure": "a measured one from the Crystallography Open Database", "slab": {"atoms": 72, "thickness_A": 10.8, "surface_cell": {"a": 7.83, "b": 13.56, "gamma": 90.0}}}, "values": {"surface_energy_J_per_m2": null, "work_function_eV": null}, "ground_state": {"method": "r²SCAN", "program": "dft", "energy_above_hull_meV_per_atom": 18, "magnetic_order": "ferromagnetic", "kind_of_order_is_decided_in_this_method": false}, "notes_on_the_results": {"notes": ["Those differ slightly, which adds to the error of any difference between the runs, and can by itself fail a check.", "The slab, or the cell that it's set against, may not have kept the crystal's state of spins and orbitals. So its figures are unreliable, and none is given as a value.", "The remaining notes are on the crystal's structure and ground state.", "The magnetic order is undecided, since the lowest states are too close to rank with confidence."], "on_the_method": {"known_error": "None applies, since it gives no value."}}, "run_times": {"this_property": ["The learned potential PET-OMat, first guess at the structure, which DFT may not use (18 atoms): 11 s on 4 vCPUs (Intel Xeon).", "The learned potential PET-OMat, screening and relaxations of candidate slabs, 4 runs: from 46 s (at most 96 atoms, 1 face) to 4.2 min (at most 96 atoms, 11 faces) on 16 vCPUs (AMD EPYC), summing to 7.1 min.", "r²SCAN relaxation in a fixed cell (36 atoms, 35 k-points, spin-polarised, cell with vacuum, 4 steps): 13 min on 16 vCPUs (AMD EPYC).", "r²SCAN single point, 10 runs (spin-polarised): from 20 s (18 atoms, 588 k-points) to 8.2 min (54 atoms, 42 k-points, cell with vacuum) on 16 vCPUs (AMD EPYC), summing to 33 min.", "r²SCAN relaxation in a fixed cell, 5 runs (spin-polarised, cell with vacuum): from 94 s (36 atoms, 25 k-points, 6 steps) to 9.6 min (54 atoms, 20 k-points, 7 steps) on 16 vCPUs (AMD EPYC), summing to 29 min.", "Together these used 22 vCPU-hours.", "These runs were for 6 cuts of its faces together."]}}